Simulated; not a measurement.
{"formula": "YPt2Ge3", "space_group": "C2/m", "property": "relaxed structure and formation energy", "method": {"name": "r²SCAN", "program": "our DFT code", "known_error": "On alloys and other crystals with few anions or none in our tests, it missed measured formation enthalpies by 0.05 eV per atom and volumes by 1.5% on average. Its competing phases and elements may have used any of our builds. Put on one zero, their energies agreed within 0.13 meV per atom in nine of ten, but about one magnetic run in fifty ended in another state."}, "notes": ["A learned potential took the relaxation's first steps, and DFT finished it. No distortion of lower symmetry was looked for, except any that an order of spins or orbitals brings, so the crystal may be unstable against one.", "The values with spin–orbit coupling rest on a further run, with no atom moved. All the others leave it out. In our tests on six compounds, our DFT code and VASP differed by 0.01 eV per atom on average in the coupling's effect on the formation energy.", "The hull is built from a list of measured and predicted phases of these elements, in the same method. Most of those were relaxed by a learned potential and then loosely by DFT, which in a few left the potential's cell as it was.", "In our tests the cohesive energies of 22 transition metals missed by 0.4 eV per atom on average, and a compound carries its elements' errors in proportion.", "The states at the Fermi level are averaged over about 0.1 eV.", "A label such as Pt1 counts that element's sites, in the structure's order.", "The formation energy is relative to hcp Y (ferromagnetic in r²SCAN, unlike the real metal; the moments lower that metal by about 40 meV per Y atom), fcc Pt and diamond Ge.", "Our list of phases has no other structure of this formula, so none was compared."], "values": {"formation_energy_eV_per_atom": -0.714, "energy_above_hull_meV_per_atom": 79, "cohesive_energy_eV_per_atom": 5.23, "band_gap_eV": 0.0, "states_at_fermi_level_per_eV_per_atom": 0.26, "unenhanced_sommerfeld_coefficient_mJ_per_K2_per_mol_of_atoms": 0.6, "density_g_per_cm3": 10.56, "volume_Å3_per_atom": 18.27, "magnetic_order": "none", "formation_energy_with_spin_orbit_eV_per_atom": -0.701, "band_gap_with_spin_orbit_eV": 0.0, "states_at_fermi_level_with_spin_orbit_per_eV_per_atom": 0.26, "dimensions_of_bonding": 3, "is_polar": false, "nearest_neighbours_Å": {"Ge–Ge": 2.39, "Pt–Ge": 2.49, "Y–Ge": 2.95}, "neighbours": {"Y": "8 Ge at 2.95 to 3.42 Å, 6 Pt (2 at 3.03 and 4 at 3.12 Å) and 1 Y at 3.60 Å", "Pt1": "7 Ge at 2.59 to 2.81 Å and 2 Y at 3.12 Å", "Pt2": "4 Ge (2 at 2.49, 1 at 2.55 and 1 at 2.61 Å), 1 Pt at 2.79 Å and 4 Y (2 at 3.03 and 2 at 3.12 Å)", "Ge1": "3 Ge (1 at 2.39 and 2 at 2.93 Å), 3 Pt (2 at 2.49 and 1 at 2.59 Å) and 2 Y at 3.20 and 3.42 Å", "Ge2": "4 Pt (1 at 2.55, 2 at 2.68 and 1 at 2.81 Å), 5 Ge (2 at 2.90, 2 at 2.93 and 1 at 3.08 Å) and 3 Y (1 at 3.20 and 2 at 3.22 Å) [distorted cuboctahedron]", "Ge3": "4 Pt (2 at 2.59, 1 at 2.61 and 1 at 2.72 Å), 3 Y (2 at 2.95 and 1 at 3.39 Å) and 3 Ge (1 at 3.08 and 2 at 3.34 Å)"}, "lowest_mixture_of_other_formulas": [{"formula": "Y3Pt4Ge6", "space_group": "P2_1/m", "share_of_atoms": 0.722, "formation_energy_eV_per_atom": -0.942, "structure_is_from": "the Materials Project"}, {"formula": "Pt2Ge3", "space_group": "Pnma", "share_of_atoms": 0.278, "formation_energy_eV_per_atom": -0.408, "structure_is_from": "the Materials Project"}], "energy_above_that_mixture_meV_per_atom": 79}, "structure": {"cell": {"a": 15.816, "b": 4.124, "c": 7.443, "beta": 115.43}, "sites": [["Y", "4i", 0.1245, 0, 0.1513], ["Pt", "4i", 0.2113, 0, 0.6936], ["Pt", "4i", 0.4899, 0, 0.1774], ["Ge", "4i", 0.0442, 0, 0.677], ["Ge", "4i", 0.3172, 0, 0.1088], ["Ge", "4i", 0.3393, 0, 0.5405]], "relaxed_in": "r²SCAN", "before_relaxation": {"source": "a calculated one from the Alexandria database", "space_group": "C2/m", "cell": {"a": 15.937, "b": 4.162, "c": 7.511, "beta": 115.58}, "sites": [["Y", "4i", 0.1247, 0, 0.1523], ["Pt", "4i", 0.2122, 0, 0.6938], ["Pt", "4i", 0.4904, 0, 0.1761], ["Ge", "4i", 0.0445, 0, 0.6779], ["Ge", "4i", 0.317, 0, 0.107], ["Ge", "4i", 0.3399, 0, 0.5392]]}}, "notes_on_the_results": {"notes": ["No lower state came from starting with parallel spins.", "Its electrons could fill whole bands, but these overlap the next by at least 1.83 eV."]}, "run_times": {"relaxation_and_ground_state": ["The learned potential PET-MAD, first guess at the structure, which DFT may not use (12 atoms): 10 s on 4 vCPUs (AMD EPYC).", "Our DFT code, r²SCAN single point, 2 runs (12 atoms): 22 s (160 k-points, light settings) and 27 s (48 k-points, spin-polarised) on 4 vCPUs (Intel Xeon).", "Our DFT code, r²SCAN single point, 3 runs (12 atoms): from 6 s to 31 s (both of those: 160 k-points, spin-polarised, light settings) on 16 vCPUs, summing to 51 s.", "Our DFT code, r²SCAN relaxation, 2 runs (12 atoms): 32 s (200 k-points, 7 steps) and 52 s (432 k-points, 5 steps) on 16 vCPUs (Intel Xeon).", "Our DFT code, r²SCAN single point with band energies (12 atoms, 240 k-points, bands at 282 k-points): 32 s on 16 vCPUs (Intel Xeon).", "Our DFT code, r²SCAN single point with density of states (12 atoms, 80 k-points, 640-point k-mesh for the density of states): 7 s on 16 vCPUs (AMD EPYC).", "Our DFT code, r²SCAN+SOC single point with density of states (12 atoms, 80 k-points, 640-point k-mesh for the density of states): 27 s on 16 vCPUs (AMD EPYC).", "Together these used 58 vCPU-minutes."]}}